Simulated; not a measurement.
{"formula": "C36H44", "space_group": "P-1", "property": "electric field gradients and quadrupole couplings", "method": {"name": "r²SCAN+rVV10", "program": "dft", "known_error": "In our tests on 74 crystals, 83 quadrupole couplings of various elements lay typically 10% from the measured ones, and within 25% four times in five, though small ones can be far off."}, "notes": ["The gradients are for atoms at rest. Vzz is the tensor's principal value of largest size. A coupling is the size of eQVzz/h, for the isotope's tabulated quadrupole moment Q (Stone, IAEA, INDC(NDS)-0833, 2021). A site's number counts its element's sites in the structure's order.", "Our tests had no ²H. Where water or a CH₃, NH₃ or NH₄ group turns, a measured coupling is an average, and can be far smaller.", "The remaining notes are on the crystal's structure and ground state.", "In a crystal of molecules, the gap in r²SCAN+rVV10 was typically 35 to 45% narrower than by G₀W₀ in our tests."], "caution": "Some of these results are doubtful; see the notes after them.", "values": {"sites": {"C1": {"Vzz_1e21_V_per_m2": 2.48, "asymmetry": 0.24}, "C2": {"Vzz_1e21_V_per_m2": 2.77, "asymmetry": 0.31}, "C3": {"Vzz_1e21_V_per_m2": -0.65, "asymmetry": 0.38}, "C4": {"Vzz_1e21_V_per_m2": 2.87, "asymmetry": 0.25}, "C5": {"Vzz_1e21_V_per_m2": -0.48, "asymmetry": 0.49}, "C6": {"Vzz_1e21_V_per_m2": 2.67, "asymmetry": 0.21}, "C7": {"Vzz_1e21_V_per_m2": 2.39, "asymmetry": 0.35}, "C8": {"Vzz_1e21_V_per_m2": 0.57, "asymmetry": 0.82}, "C9": {"Vzz_1e21_V_per_m2": 0.46, "asymmetry": 0.38}, "C10": {"Vzz_1e21_V_per_m2": 2.34, "asymmetry": 0.33}, "C11": {"Vzz_1e21_V_per_m2": 0.56, "asymmetry": 0.48}, "C12": {"Vzz_1e21_V_per_m2": 2.66, "asymmetry": 0.2}, "C13": {"Vzz_1e21_V_per_m2": -0.37, "asymmetry": 0.44}, "C14": {"Vzz_1e21_V_per_m2": 2.36, "asymmetry": 0.7}, "C15": {"Vzz_1e21_V_per_m2": 2.31, "asymmetry": 0.32}, "C16": {"Vzz_1e21_V_per_m2": 0.27, "asymmetry": 0.56}, "C17": {"Vzz_1e21_V_per_m2": 2.47, "asymmetry": 0.67}, "C18": {"Vzz_1e21_V_per_m2": -0.54, "asymmetry": 0.67}, "H1": {"Vzz_1e21_V_per_m2": 2.74, "asymmetry": 0.02, "Vzz_axis": "towards a neighbouring C", "isotope": "2H", "quadrupole_coupling_size_MHz": 0.189, "highest_NQR_line_MHz": 0.143}, "H2": {"Vzz_1e21_V_per_m2": 2.73, "asymmetry": 0.02, "Vzz_axis": "towards a neighbouring C", "isotope": "2H", "quadrupole_coupling_size_MHz": 0.189, "highest_NQR_line_MHz": 0.143}, "H3": {"Vzz_1e21_V_per_m2": 2.72, "asymmetry": 0.03, "Vzz_axis": "towards a neighbouring C", "isotope": "2H", "quadrupole_coupling_size_MHz": 0.188, "highest_NQR_line_MHz": 0.142}, "H4": {"Vzz_1e21_V_per_m2": 2.89, "asymmetry": 0.08, "Vzz_axis": "towards a neighbouring C", "isotope": "2H", "quadrupole_coupling_size_MHz": 0.2, "highest_NQR_line_MHz": 0.154}, "H5": {"Vzz_1e21_V_per_m2": 2.72, "asymmetry": 0.02, "Vzz_axis": "towards a neighbouring C", "isotope": "2H", "quadrupole_coupling_size_MHz": 0.188, "highest_NQR_line_MHz": 0.142}, "H6": {"Vzz_1e21_V_per_m2": 2.79, "asymmetry": 0.02, "Vzz_axis": "towards a neighbouring C", "isotope": "2H", "quadrupole_coupling_size_MHz": 0.193, "highest_NQR_line_MHz": 0.146}, "H7": {"Vzz_1e21_V_per_m2": 2.88, "asymmetry": 0.07, "Vzz_axis": "towards a neighbouring C", "isotope": "2H", "quadrupole_coupling_size_MHz": 0.199, "highest_NQR_line_MHz": 0.153}, "H8": {"Vzz_1e21_V_per_m2": 2.68, "asymmetry": 0.04, "Vzz_axis": "towards a neighbouring C", "isotope": "2H", "quadrupole_coupling_size_MHz": 0.185, "highest_NQR_line_MHz": 0.141}, "H9": {"Vzz_1e21_V_per_m2": 2.85, "asymmetry": 0.08, "Vzz_axis": "towards a neighbouring C", "isotope": "2H", "quadrupole_coupling_size_MHz": 0.197, "highest_NQR_line_MHz": 0.152}, "H10": {"Vzz_1e21_V_per_m2": 2.73, "asymmetry": 0.03, "Vzz_axis": "towards a neighbouring C", "isotope": "2H", "quadrupole_coupling_size_MHz": 0.188, "highest_NQR_line_MHz": 0.143}, "H11": {"Vzz_1e21_V_per_m2": 2.71, "asymmetry": 0.02, "Vzz_axis": "towards a neighbouring C", "isotope": "2H", "quadrupole_coupling_size_MHz": 0.187, "highest_NQR_line_MHz": 0.142}, "H12": {"Vzz_1e21_V_per_m2": 2.73, "asymmetry": 0.04, "Vzz_axis": "towards a neighbouring C", "isotope": "2H", "quadrupole_coupling_size_MHz": 0.189, "highest_NQR_line_MHz": 0.143}, "H13": {"Vzz_1e21_V_per_m2": 2.81, "asymmetry": 0.02, "Vzz_axis": "towards a neighbouring C", "isotope": "2H", "quadrupole_coupling_size_MHz": 0.194, "highest_NQR_line_MHz": 0.147}, "H14": {"Vzz_1e21_V_per_m2": 2.83, "asymmetry": 0.02, "Vzz_axis": "towards a neighbouring C", "isotope": "2H", "quadrupole_coupling_size_MHz": 0.195, "highest_NQR_line_MHz": 0.148}, "H15": {"Vzz_1e21_V_per_m2": 2.71, "asymmetry": 0.05, "Vzz_axis": "towards a neighbouring C", "isotope": "2H", "quadrupole_coupling_size_MHz": 0.187, "highest_NQR_line_MHz": 0.143}, "H16": {"Vzz_1e21_V_per_m2": 2.8, "asymmetry": 0.02, "Vzz_axis": "towards a neighbouring C", "isotope": "2H", "quadrupole_coupling_size_MHz": 0.193, "highest_NQR_line_MHz": 0.146}, "H17": {"Vzz_1e21_V_per_m2": 2.68, "asymmetry": 0.02, "Vzz_axis": "towards a neighbouring C", "isotope": "2H", "quadrupole_coupling_size_MHz": 0.185, "highest_NQR_line_MHz": 0.14}, "H18": {"Vzz_1e21_V_per_m2": 2.81, "asymmetry": 0.02, "Vzz_axis": "along b (towards a neighbouring C)", "isotope": "2H", "quadrupole_coupling_size_MHz": 0.194, "highest_NQR_line_MHz": 0.146}, "H19": {"Vzz_1e21_V_per_m2": 2.71, "asymmetry": 0.03, "Vzz_axis": "towards a neighbouring C", "isotope": "2H", "quadrupole_coupling_size_MHz": 0.187, "highest_NQR_line_MHz": 0.142}, "H20": {"Vzz_1e21_V_per_m2": 2.88, "asymmetry": 0.07, "Vzz_axis": "towards a neighbouring C", "isotope": "2H", "quadrupole_coupling_size_MHz": 0.199, "highest_NQR_line_MHz": 0.153}, "H21": {"Vzz_1e21_V_per_m2": 2.78, "asymmetry": 0.02, "Vzz_axis": "towards a neighbouring C", "isotope": "2H", "quadrupole_coupling_size_MHz": 0.192, "highest_NQR_line_MHz": 0.145}, "H22": {"Vzz_1e21_V_per_m2": 2.72, "asymmetry": 0.02, "Vzz_axis": "towards a neighbouring C", "isotope": "2H", "quadrupole_coupling_size_MHz": 0.188, "highest_NQR_line_MHz": 0.142}}}, "structure": {"cell": {"a": 8.208, "b": 8.773, "c": 9.025, "alpha": 87.66, "beta": 79.12, "gamma": 86.61}, "sites": [["C", "2i", 0.0013, 0.2757, 0.0579], ["C", "2i", 0.0161, 0.1655, 0.8149], ["C", "2i", 0.0615, 0.9168, 0.2947], ["C", "2i", 0.0714, 0.8085, 0.0358], ["C", "2i", 0.0972, 0.6999, 0.4879], ["C", "2i", 0.1592, 0.3356, 0.0128], ["C", "2i", 0.1717, 0.2218, 0.7692], ["C", "2i", 0.182, 0.8108, 0.3677], ["C", "2i", 0.2225, 0.5853, 0.5406], ["C", "2i", 0.2297, 0.4233, 0.1132], ["C", "2i", 0.2393, 0.8735, 0.9835], ["C", "2i", 0.2483, 0.3063, 0.8635], ["C", "2i", 0.3272, 0.8327, 0.8255], ["C", "2i", 0.3844, 0.4727, 0.0603], ["C", "2i", 0.41, 0.3621, 0.8109], ["C", "2i", 0.4072, 0.1655, 0.3663], ["C", "2i", 0.4744, 0.4419, 0.9102], ["C", "2i", 0.5006, 0.8936, 0.7846], ["H", "2i", 0.0044, 0.6397, 0.4436], ["H", "2i", 0.0364, 0.0365, 0.6165], ["H", "2i", 0.0286, 0.7645, 0.5836], ["H", "2i", 0.0646, 0.7012, 0.8288], ["H", "2i", 0.1274, 1.0138, 0.2375], ["H", "2i", 0.1667, 0.5145, 0.637], ["H", "2i", 0.1588, 0.4464, 0.2251], ["H", "2i", 0.2256, 0.9983, 0.9915], ["H", "2i", 0.239, 0.2003, 0.6556], ["H", "2i", 0.2638, 0.8793, 0.418], ["H", "2i", 0.2531, 0.8763, 0.7421], ["H", "2i", 0.2629, 0.7455, 0.2793], ["H", "2i", 0.2779, 0.5086, 0.4499], ["H", "2i", 0.2793, 0.1304, 0.3934], ["H", "2i", 0.3211, 0.8359, 0.0624], ["H", "2i", 0.3235, 0.6432, 0.5741], ["H", "2i", 0.3379, 0.7082, 0.8169], ["H", "2i", 0.4026, 0.2904, 0.3645], ["H", "2i", 0.4292, 0.1418, 0.1268], ["H", "2i", 0.4731, 0.3397, 0.6964], ["H", "2i", 0.4699, 0.1249, 0.4585], ["H", "2i", 0.492, 0.0189, 0.7819]], "relaxed_in": "r²SCAN+rVV10", "starting_structure": "a measured one from the Crystallography Open Database"}, "ground_state": {"method": "r²SCAN+rVV10", "program": "dft", "energy_above_hull_meV_per_atom": 100, "magnetic_order": "none"}, "notes_on_the_results": {"notes": ["Where the asymmetry is near 1, Vzz's sign and axis say little."]}, "run_times": {"this_property": ["r²SCAN+rVV10 single point with electric field gradients (80 atoms, 72 k-points): 46 s on 16 vCPUs (Intel Xeon)."]}}